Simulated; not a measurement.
{"step": "Rh(acac)(cod)* → Rh(acac)* + cod*", "covered_by": "CH3*, 10 in the cell, or 5.6 a nm²", "abbreviations": {"acac": "acetylacetonate, C5H7O2", "cod": "1,5-cyclooctadiene, C8H12"}, "face": "Rh(211)", "about": "Part of a network of reactions for the thermal atomic layer deposition of Rh on itself. The slab was cut from the crystal at rev-vdW-DF2's lattice (a = 3.811 Å), and is 8.4 Å thick, with its lowest 50% of atoms held. It has (111) terraces three atoms wide, between (100) steps. In rev-vdW-DF2's tests of this slab with Cl, CO and an adatom, a finer k-mesh than the energies' moved an energy of adsorption by up to 0.02 eV (1.3%), a wider cell (where the site was the same) by 0.006 eV (0.4%), and more held layers by 0.03 eV (1.7%), where the percentages are of those energies' mean size. The clean slab has no moment in rev-vdW-DF2, but r²SCAN+rVV10 has a magnetic state that is 2 meV an atom lower, which isn't used.", "method": "Plane-wave PAW DFT in our DFT code. rev-vdW-DF2 made the structures and vibrations, from starts that learned potentials proposed, and r²SCAN+rVV10, optB88-vdW and RPBE are single points on those structures. optB88-vdW is close kin to rev-vdW-DF2, so their agreement shows little. RPBE has no dispersion, so it binds large fragments too weakly, to the slab and to each other. A star marks what is adsorbed. Energies are electronic, with no zero-point energy unless they say so. PET-MAD ran with D3 dispersion. The slab is Rh120, with its lowest 60 atoms held, in a cell of 1.78 nm² by 27.5 Å, with a dipole correction. Its k-mesh is 2×2 shifted for structures and 2×2 shifted for energies, which are extrapolated from a Gaussian smearing of 0.2 eV. Each energy had a search for lower electronic states. rev-vdW-DF2's also tested for a magnet, and the other methods have spin only where it found one. In a bond or a structure the slab's atoms are marked (s) and the layer's (l), and z is from the slab's highest atom under the layer alone. Atoms count as bonded within 1.22 times the sum of their covalent radii plus 0.1 Å, and hollows of different stacking aren't told apart. Wavenumbers are with the slab held still, so by the reduced mass the stretch of a bond to one of its atoms is too low, by up to about half where that atom is much the lighter. The layer is held still too, so the stretch of a heavy atom's bond to one of its light atoms can be several times too low. The layer's copies are spectators, and whatever the equation names is added to them. Every structure has that same count, which stay whole on the slab but are arranged anew, and its energy is taken against the layer alone, as its own search arranged it, which needn't be the lowest way. What is added can squeeze the spectators into the rest of a small cell, which can cost more than on a wide face at this coverage. Only a metal atom that is added, bare or in a complex, may bond to spectators, and not if one of its ligands is their like. Any other bond to one counts as another species, and so as another step. Whether such a layer would form, or last at a process's temperature, isn't tested here. Each reactant and product is at its lowest found, in a cell of its own with the whole layer. But Rh(acac)(cod)* was sought by landing the free molecule, so a lower form may lie behind a barrier. A path may pass through such a form, and the values still count from the given one.", "the_layer_alone_in_rev-vdW-DF2": {"copies_by_their_bonds": {"C to 1 Rh": 6, "C to 2 Rh; H to 1 Rh": 4}}, "search": "The learned potential PET-MAD began 64 scans, tried tops in 176 further arrangements of the spectators, and refined the lowest. A further search put DFT's top on the clean face among the spectators. DFT tried only the lowest few paths, and a lower one may exist. Moves between sites, of the spectators too, are taken to be faster than the step.", "known_errors": ["Against 15 barriers of small molecules on Ru, Rh, Ir and NiAl, derived from measurements (three are those of functionals that match molecular beams, one of them RPBE), the mean absolute error was 0.41 eV (46% of the mean size) in rev-vdW-DF2, 0.50 (55%) in r²SCAN+rVV10, 0.35 (39%) in optB88-vdW and 0.16 (18%) in RPBE. On average rev-vdW-DF2 put the 7 from the gas 0.56 eV (77%) too low, the 5 splittings on the surface 0.29 eV (31%) too low and the 3 recombinations 0.28 eV (22%) too high. In rev-vdW-DF2, 29 differences between them of over 0.2 eV (0.87 on average) were 58% off, and 86% had the right sign. So rev-vdW-DF2 missed our pass mark (0.2 eV and 25%, with differences under 50% off and 85% right in sign). RPBE met it. Trends between faces are barely tested. No measured case had a halogen, a precursor or a large ligand, or was on Mo or a silicide.", "In all 26 whole reactions that were checked against tabulated enthalpies (of metal halides, carbonyls and RuO₄), all four methods put the way from the gaseous precursor to the film too far uphill, by a mean 1.6 to 1.9 eV a molecule (47% to 57% of the mean size). Their spread doesn't show this error, and how it's shared among the steps is unknown.", "That check is of clean faces. Among spectators only two values were checked, water's binding among O on Ru and CO's barrier to burning among O on Rh (with 0.44 of a layer, against the measured 0.5), and the mean absolute error was 0.18 eV (20% of the mean size) in rev-vdW-DF2, 0.33 (37%) in r²SCAN+rVV10, 0.18 (21%) in optB88-vdW and 0.27 (30%) in RPBE. These are too few for a pass.", "A lower arrangement may exist. A fragment that is no step's reactant has seldom had such a start.", "Of 161 random states and tops on covered faces, a search twice as long from another seed found one lower by over 0.1 eV for 29 (18%), by 1.12 eV at most, and only a higher one for 25. It found one for 1 of the 2 that had none.", "In 14 random cases with no spin in the narrower cells, VASP's r²SCAN+rVV10 gave the saddles' heights over their two ends within 0.008 eV of this program's on average (1.0% of their mean size), and 0.04 eV at worst."], "outcome": "The top is a saddle that was converged on DFT's forces, with a negative curvature along its mode. DFT relaxations from its two sides gave the structures before and after it. Those could stop at 0.05 eV/Å, so either may be a shelf and no true minimum. It's the highest point of a path of several stages, not all of which DFT followed.", "top_above_the_reactants_eV": {"covered": {"rev-vdW-DF2": 2.95, "r²SCAN+rVV10": 3.01, "optB88-vdW": 3.0, "RPBE": 2.83, "range": "0.18 eV, 6% of their mean size (0.06 eV without RPBE)"}, "clean": {"rev-vdW-DF2": 0.58, "r²SCAN+rVV10": 0.65, "optB88-vdW": 0.45, "RPBE": 0.35}}, "top_above_the_free_molecule_eV": {"covered": {"rev-vdW-DF2": 1.98, "r²SCAN+rVV10": 1.39, "optB88-vdW": 1.88, "RPBE": 6.53, "range": "5.14 eV, 175% of their mean size (0.59 eV without RPBE)", "signs": "agree"}, "clean": {"rev-vdW-DF2": -2.93, "r²SCAN+rVV10": -3.6, "optB88-vdW": -3.0, "RPBE": 0.19}}, "entrance": "PET-MAD pressed the molecule through the layer onto the slab and lifted it off in several ways, and DFT relaxed only the highest point of the lowest one or two, with the height of its centre held and springs that keep its bonds from stretching far, which can raise it. A point whose layer then moved by over 0.8 Å is passed over, so the easiest way in may be lower. It lay 4.9 Å from the slab, and at -0.37 eV against the free molecule in rev-vdW-DF2. So no clear barrier over the gas was seen, but the potential may hide one further in. The layer moved by up to 0.6 Å in that relaxation, so a point further in may lie higher.", "rates": {"about": "By transition-state theory, at kT/h over the highest in free energy of the top and the two sides, with no tunnelling, diffusion or count of equivalent paths. Where two fragments meet, a constant is per site, and is to be multiplied by both coverages. The adsorbate's atoms vibrate harmonically on a rigid slab, with imaginary modes and those under 50 cm⁻¹ raised to that, which understates the entropy of what is loosely bound. They leave out the layer's own vibrations and the entropy of its arrangements. The products apart have no energy here, so no rise to them is counted.", "°C": [200, 300, 400], "forward": {"rev-vdW-DF2_zero_point_change_to_the_top_eV": 0.04, "rev-vdW-DF2_prefactor_over_the_top_at_300_°C_per_s": "2.7e+12", "log10_rate_constant_per_s": {"rev-vdW-DF2": [-19.4, -13.8, -9.9], "r²SCAN+rVV10": [-20.1, -14.4, -10.4], "optB88-vdW": [-19.9, -14.2, -10.3], "RPBE": [-18.1, -12.8, -9.0], "range": [2.0, 1.6, 1.4], "range_without_RPBE": [0.7, 0.6, 0.5]}}, "from_the_gas": {"about": "Of an ideal gas that is trapped at every collision, and then either leaves or takes this step, on 15 sites a nm². It assumes a free way to where the path begins, which may be a ready hole in the layer, so the real chance may be orders of magnitude lower.", "collisions_per_site_and_s_at_10_Pa": [4600.0, 4200.0, 3800.0], "log10_chance_per_collision_if_the_way_in_is_free": {"rev-vdW-DF2": [-28.7, -25.0, -22.3], "r²SCAN+rVV10": [-22.4, -19.8, -17.9], "optB88-vdW": [-27.7, -24.2, -21.6], "RPBE": [-77.2, -65.0, -56.4], "range": [54.8, 45.2, 38.5], "range_without_RPBE": [6.3, 5.2, 4.4]}}}, "in_rev-vdW-DF2": {"apart": {"Rh(acac)(cod)*": "Rh to 5 Rh; C to 1 Rh (×2); O to 1 Rh (×2); C to 2 Rh; H to 1 Rh"}, "along_the_path": {"before": {"eV_against_the_top_on_the_structures_mesh": -0.09, "parting_Rh1–C16_Å": 2.14, "bonded": "Rh to 2 Rh; C to 1 Rh (×4); Rh to a spectator's H"}, "top": {"eV_against_the_top_on_the_structures_mesh": 0.0, "parting_Rh1–C16_Å": 2.37, "bonded": "Rh to 2 Rh; C to 1 Rh (×5); Rh to a spectator's H; Rh to a spectator's C"}, "after": {"eV_against_the_top_on_the_structures_mesh": -0.27, "parting_Rh1–C16_Å": 3.11, "bonded": "Rh to 2 Rh; C to 1 Rh (×5); Rh to a spectator's C; Rh to a spectator's H"}}, "at_the_top": {"bonds_to_the_slab_Å": {"Rh1–Rh(s)": [2.42, 2.98], "C8–Rh(s)": [2.25], "C16–Rh(s)": [2.43], "C18–Rh(s)": [2.11], "C26–Rh(s)": [2.06], "C28–Rh(s)": [2.21]}, "own_bonds_Å": {"C2–C6": 1.5, "Rh1–O7": 2.08, "C6–O7": 1.27, "C6–C8": 1.44, "C8–C10": 1.44, "C10–C11": 1.5, "Rh1–O15": 2.07, "C10–O15": 1.27, "Rh1–C16": 2.37, "C16–C18": 1.45, "C18–C20": 1.52, "C20–C23": 1.53, "C23–C26": 1.51, "C26–C28": 1.47, "C28–C30": 1.53, "C16–C33": 1.51, "C30–C33": 1.53}, "bader_charge_e": -0.08, "bader_charges_e": {"Rh1": 0.58, "C2": 0.01, "C6": 0.8, "O7": -1.08, "C8": -0.12, "C10": 0.78, "C11": 0.01, "O15": -1.08, "C16": -0.14, "C18": -0.07, "C20": 0.04, "C23": 0.04, "C26": -0.1, "C28": -0.1, "C30": 0.04, "C33": 0.04}, "work_function_eV": {"the_layer_alone": 4.57, "with_it": 3.98}, "wavenumbers_cm-1": "89i 56 76 84 90 107 127 139 144 150 165 176 182 190 210 222 229 242 250 258 283 308 315 332 406 417 433 485 493 529 558 579 590 621 666 675 750 776 804 822 831 851 859 882 903 933 938 956 966 977 980 986 994 1002 1026 1041 1075 1100 1134 1157 1162 1164 1205 1225 1227 1259 1287 1290 1304 1313 1325 1330 1333 1347 1373 1384 1397 1401 1414 1417 1419 1421 1429 1451 1465 1505 2868 2879 2893 2899 2906 2920 2921 2927 2936 2964 2984 2992 2998 3001 3003 3049 3063 3072 3076", "to_the_nearest_spectators_Å": ["Rh1–H(l) 1.91", "Rh1–C(l) 2.50", "H9–H(l) 1.90", "H31–H(l) 1.91"], "structure_Å": "Rh1 0.00 0.00 2.08; C2 0.42 4.18 3.26; H3 1.51 4.15 3.34; H4 -0.01 4.30 4.27; H5 0.11 5.04 2.66; C6 -0.12 2.90 2.67; O7 0.64 1.89 2.67; C8 -1.51 2.89 2.30; H9 -2.00 3.85 2.50; C10 -2.31 1.76 2.66; C11 -3.77 1.94 3.00; H12 -4.10 1.11 3.63; H13 -4.35 1.91 2.06; H14 -3.96 2.90 3.48; O15 -1.86 0.58 2.79; C16 -1.01 -2.00 2.85; H17 -1.77 -1.29 3.18; C18 -1.63 -3.12 2.17; H19 -2.65 -2.88 1.83; C20 -1.60 -4.53 2.74; H21 -2.20 -5.16 2.06; H22 -2.16 -4.50 3.69; C23 -0.25 -5.23 2.95; H24 0.18 -4.95 3.93; H25 -0.42 -6.31 3.01; C26 0.75 -4.90 1.88; H27 1.60 -5.60 1.85; C28 1.14 -3.48 1.79; H29 2.02 -3.37 1.15; C30 1.35 -2.76 3.13; H31 1.99 -1.88 2.96; H32 1.94 -3.43 3.79; C33 0.08 -2.29 3.85; H34 0.30 -1.38 4.45; H35 -0.28 -3.03 4.58; Rh(s) -0.42 -2.52 0.55; Rh(s) -1.06 0.12 -0.08; Rh(s) -1.52 2.76 0.05; Rh(s) 0.02 -5.12 -0.04; H(l) 1.44 -0.65 1.02; C(l) 2.33 0.08 1.17; H(l) -3.09 5.23 1.79; H(l) 3.37 -2.07 1.67"}}, "notes": ["In RPBE the reactant lies above the free molecule at this structure, so barriers and rates from that state mean little there."], "run_times": ["a search for a fragment's layers with the learned potential PET-MAD (240 atoms): 11,881 s on 16 vCPUs (Intel Xeon).", "anneals by molecular dynamics, and relaxations with a learned potential, and not DFT (160 atoms): 40 s on one shared H100.", "relaxations with a learned potential, and not DFT (160 atoms): 2 s on one shared H100.", "rev-vdW-DF2 relaxation of a slab in our DFT code, 5 runs (160 atoms): 486 to 2,025 s each on 16 vCPUs (AMD EPYC, Intel Xeon).", "rev-vdW-DF2 single point on a slab in our DFT code, with a search for lower electronic states, 4 runs (160 to 195 atoms): 374 to 825 s each on 16 vCPUs (AMD EPYC, Intel Xeon).", "a search for a fragment's poses with the learned potential PET-MAD (155 atoms): 2,779 s on 16 vCPUs (AMD EPYC).", "a search for a step's saddles with the learned potential PET-MAD, 3 runs (155 to 195 atoms): 1,365 to 11,383 s each on 16 vCPUs (AMD EPYC).", "a search for a fragment's poses among spectators with the learned potential PET-MAD (195 atoms): 2,829 s on 16 vCPUs (AMD EPYC).", "rev-vdW-DF2 search for a saddle and its ends in our DFT code, with the learned potential PET-MAD choosing the steps, 2 runs (195 atoms): 2,045 to 21,521 s each on 16 vCPUs (Intel Xeon).", "r²SCAN+rVV10 single point on a slab in our DFT code, with a search for lower electronic states, 2 runs (160 to 195 atoms): 282 to 283 s each on 16 vCPUs (AMD EPYC).", "optB88-vdW single point on a slab in our DFT code, with a search for lower electronic states, 2 runs (160 to 195 atoms): 97 to 158 s each on 16 vCPUs (AMD EPYC, Intel Xeon).", "RPBE single point on a slab in our DFT code, with a search for lower electronic states, 2 runs (160 to 195 atoms): 133 to 178 s each on 16 vCPUs (AMD EPYC, Intel Xeon).", "rev-vdW-DF2 relaxation of a held top in our DFT code, with the learned potential PET-MAD choosing the steps (195 atoms): 489 s on 16 vCPUs (AMD EPYC).", "rev-vdW-DF2 force constants of an adsorbate by finite differences in our DFT code, 6 runs (195 atoms): 2,472 to 3,373 s each on 16 vCPUs (Intel Xeon)."]}